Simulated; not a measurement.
{"material": "amorphous Mo₇₂Al₂₈", "nominal_atomic_percent": {"Al": 28.0, "Mo": 72.0}, "how_its_cells_were_made": "The learned potential PET-MAD-S 1.6 cooled 6 melts of about 100 atoms (starting temperature 2300 to 2600 K) at 26 to 87 K/ps, with its pressure corrected to DFT's, to 45% of their starting temperature, and then to 300 K in a few ps. VASP, in r²SCAN at one k-point, without spin, then relaxed each glass's atoms and volume at 0 K. So fast a quench leaves more disorder than a real glass has, and the composition may really crystallise or unmix.", "cell": "Number 5 of 6. One cell's values scatter about the glass's.", "atoms_in_the_cell": {"Al": 28, "Mo": 72}, "structure": {"method": "A learned potential's quench, relaxed in r²SCAN by VASP.", "cubic_cell_side_angstrom": 11.636, "positions_angstrom": {"Al": [[6.95, 5.24, 1.62], [2.87, 11.13, 1.05], [7.97, 0.9, 8.1], [7.31, 0.38, 3.53], [4.39, 4.42, 2.08], [3.06, 1.55, 5.03], [5.78, 8.88, 7.03], [6.18, 9.39, 3.8], [11.57, 11.48, 8.95], [0.49, 0.84, 5.87], [9.39, 6.54, 4.82], [10.55, 7.94, 2.83], [10.01, 10.59, 6.84], [8.7, 9.66, 1.43], [3.22, 2.99, 9.68], [6.74, 10.41, 10.86], [10.22, 2.01, 7.35], [9.5, 6.38, 9.14], [6.01, 4.43, 6.82], [2.3, 10.51, 4.27], [4.21, 10.75, 6.11], [2.08, 6.03, 5.71], [3.51, 9.42, 8.35], [3.06, 7.21, 9.78], [10.92, 8.7, 11.56], [11.35, 2.7, 3.67], [3.34, 1.1, 7.69], [10.79, 4.17, 8.54]], "Mo": [[5.65, 8.19, 9.65], [4.82, 5.17, 9.27], [11.29, 10.38, 4.34], [8.44, 8.4, 10.39], [3.49, 3.68, 6.82], [0.13, 5.54, 4.05], [7.72, 2.53, 5.98], [4.62, 11.6, 3.57], [7.3, 10.92, 5.97], [2.45, 3.85, 4.04], [1.4, 0.95, 2.73], [5.74, 11.16, 1.4], [5.38, 6.92, 2.98], [2.75, 6.29, 2.72], [1.05, 2.14, 8.42], [7.76, 9.88, 8.47], [9.41, 0.84, 5.13], [0.78, 9.81, 1.94], [7.36, 4.79, 4.3], [0.35, 6.28, 1.21], [4.62, 0.92, 11.09], [5.38, 11.24, 8.64], [1.36, 9.38, 10.08], [4.18, 6.69, 7.34], [6.69, 6.99, 5.47], [7.15, 1.37, 10.55], [9.99, 4.62, 11.11], [8.85, 9.39, 4.45], [6.97, 6.65, 8.21], [9.93, 3.96, 5.33], [8.55, 0.62, 0.86], [1.89, 5.1, 8.41], [7.17, 5.92, 10.72], [10.8, 8.77, 8.64], [3.88, 9.0, 2.33], [8.81, 8.12, 6.93], [8.6, 2.64, 3.1], [1.25, 3.89, 1.8], [10.06, 1.91, 10.1], [11.16, 6.16, 6.96], [5.51, 1.38, 6.28], [3.82, 8.25, 5.08], [2.14, 7.95, 0.55], [11.29, 8.29, 5.67], [9.2, 6.77, 0.63], [1.24, 10.16, 6.96], [6.21, 2.27, 1.74], [4.15, 9.55, 11.07], [3.64, 1.89, 2.1], [2.72, 5.1, 11.45], [5.43, 3.73, 11.27], [10.28, 0.24, 2.6], [8.15, 3.3, 0.35], [1.59, 7.79, 7.64], [5.38, 2.97, 4.28], [5.66, 2.47, 8.72], [2.53, 11.6, 9.86], [0.78, 3.57, 6.24], [10.75, 2.4, 1.07], [8.54, 5.18, 6.92], [0.72, 3.84, 10.7], [1.41, 8.03, 3.74], [4.53, 5.42, 4.81], [1.77, 1.73, 0.02], [4.67, 6.67, 0.32], [9.78, 4.87, 2.49], [7.94, 7.4, 2.89], [9.38, 10.92, 10.31], [7.89, 3.79, 9.09], [6.45, 8.29, 0.89], [0.39, 6.57, 10.06], [11.61, 11.47, 0.12]]}}, "density": {"method": "The volume that VASP's r²SCAN gave after the learned potential's quench.", "known_error": "Against 31 measured amorphous metals it was 3% high on average, and its root-mean-square error in a change was 9%.", "g_per_cm3": 8.08}, "resistivity": {"method": "Calculated by the Kubo–Greenwood formula, in r²SCAN without spin, by our plane-wave PAW DFT code, at 500 eV on a shifted 3×3×3 mesh. The formula's delta function is broadened to a half-width of 0.1 eV at 1/e of its height. The conductivity is averaged over the axes. The structure is VASP's relaxed one, with no thermal motion, so the temperature enters only by the Fermi function. Spin–orbit coupling, localisation beyond the cell, and a real sample's impurities, voids and surfaces are left out.", "known_error": "It narrowly missed our bar on 93 measured amorphous metals with under 40% of Mn, Fe and Co. It was about 10% low on average, and the root-mean-square error of the logarithm was 26% (32% among films), against 53% for one constant. By a split made afterwards, the 71 that are based on transition metals give 21% against 28%, with 83% of clearly different pairs in the right order, where our bar is 85%. All ten that measure over 300 µΩ cm came out at 0.4 to 0.7 of that. Only one of the 93 held nitrogen, and none was a boride or phosphide of an early transition metal.", "cautions": ["Some of these results are doubtful; see the notes after them."], "at_300_k_microohm_cm": 150.0, "at_other_broadenings_microohm_cm": {"0.05 eV": 165.0, "0.2 eV": 144.0, "0.4 eV": 134.0}, "notes_on_the_results": {"cautions": ["In this cell, Bragg reflections are stronger than in most of our glasses, and such partial order can lower the resistivity.", "In this cell, the program found no broadening at which the conductivity is level at 300 K.", "Among the checked alloys that were calculated at 100 to 200 µΩ cm, one constant did as well as this method (22%), so a small difference from another such alloy may not be real."]}}, "density_of_states": {"method": "Our sums over the same levels, in r²SCAN without spin, by our plane-wave PAW DFT code, each broadened by exp(−x²/s²) with s = 0.15 eV, and counting both spins.", "known_error": "It wasn't checked against measurements. A measured Sommerfeld coefficient is larger than the bare one, by the electrons' coupling to vibrations and spins.", "at_the_fermi_level_per_ev_and_atom": 0.64}, "run_times": ["r²SCAN ground state and Kubo–Greenwood sums in our DFT code (100 atoms): 212 s on 16 vCPUs (AMD EPYC)."]}